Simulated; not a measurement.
{"formula": "Bi7O5F11", "space_group": "C2", "property": "an insulator's gap by self-consistent GW, with excitons in the screening", "method": {"name": "QSGW with the vertex, starting from the crystal as relaxed in r²SCAN", "program": "VASP 6.6.1; our DFT code", "as_run": ["QSGW with the vertex, by VASP on top of our DFT code's G₀W₀, on the structure that r²SCAN relaxed in our DFT code, without spin–orbit coupling or phonons. Starting from HSE06, the levels and orbitals are iterated in both G and the screening, first plainly and then with the attraction between electrons and holes in the screening."], "by_quantity": ["band gap, least direct gap: QSGW with the vertex"], "in_general": "Quasiparticle self-consistent GW, with a vertex that adds the attraction between electrons and holes to its screening, and so removes most of plain QSGW's excess. A like method missed measured gaps by 0.3 eV on average over 101 crystals (Großmann and colleagues, 2025). Spin–orbit coupling and phonons, which both narrow gaps, are left out. Our DFT code calculates the first step and VASP the further cycles. Our own scripts extrapolate the first step in plane waves and k-points, add the cycles' change, corrected for their coarse mesh, and interpolate onto denser bands.", "caveats": ["The vertex's step is from 4 k-points, with 71 filled bands and 35 empty ones. The numerical error is about ±0.35 eV, its largest part from the vertex's bands and cycles."]}, "notes": ["QSGW with the vertex, by VASP on top of our DFT code's G₀W₀, on the structure that r²SCAN relaxed in our DFT code, without spin–orbit coupling or phonons. Starting from HSE06, the levels and orbitals are iterated in both G and the screening, first plainly and then with the attraction between electrons and holes in the screening.", "The attraction between electrons and holes makes the electrons screen more strongly, and that is what narrows the gap."], "values": {"band_gap_by_QSGW_with_the_vertex_in_eV": 6.84, "least_direct_gap_by_QSGW_with_the_vertex_in_eV": 6.86}, "structure": {"cell": {"a": 13.547, "b": 5.536, "c": 9.178, "beta": 95.73}, "sites": [["Bi", "2a", 0, 0, 0], ["Bi", "4c", 0.0693, 0.6078, 0.7119], ["Bi", "4c", 0.1251, 0.0232, 0.4206], ["Bi", "4c", 0.193, 0.5953, 0.1392], ["O", "2b", 0, 0.8096, 0.5], ["O", "4c", 0.0573, 0.8233, 0.2257], ["O", "4c", 0.107, 0.7295, 0.9499], ["F", "2b", 0, 0.3037, 0.5], ["F", "4c", 0.0578, 0.3321, 0.2169], ["F", "4c", 0.1418, 0.972, 0.6918], ["F", "4c", 0.179, 0.2434, 0.981], ["F", "4c", 0.1894, 0.6587, 0.4643], ["F", "4c", 0.2439, 0.9671, 0.2419]], "relaxed_in": "r²SCAN", "starting_structure": "a measured one from the Crystallography Open Database"}, "notes_on_the_results": {"notes": ["Band gap by QSGW with the vertex: 6.84 eV, indirect, from the zone-boundary point k = (0, 0, 0.5) to the zone-boundary point k = (1, 0, 0). The least direct gap is 6.86 eV, at the zone-boundary point k = (0, 0, 0.5). Other k-points, in another valley or along a flat band, lie so near an edge in energy that whether the gap is direct is too close to tell. Taken at face value, the valence band is about as high at the zone-boundary point k = (1, 0, −0.5) as at the zone-boundary point k = (0, 0, 0.5), and the conduction band is 0.02 eV higher at the zone-boundary point k = (0, 0, 0.5) than at the zone-boundary point k = (1, 0, 0). Here k is in the reciprocal axes of the conventional cell.", "Between the two edge states HSE06 gives a gap of 5.33 eV, one step of GW from it gives 6.43, QSGW gives 7.27 and QSGW with the vertex gives 6.84.", "Spin–orbit coupling narrows r²SCAN's gap by 0.59 eV, which isn't included."], "on_the_method": {"uncertainty_of_the_calculation": {"band gap": "0.35 eV"}}}, "run_times": {"this_calculation": ["Our DFT code, G₀W₀@HSE06 quasiparticle energies with their ground state (23 atoms, 9 k-points, 884 bands, 100 eV screening cutoff): 51 s on 16 vCPUs (AMD EPYC).", "Our DFT code, G₀W₀@HSE06 quasiparticle energies with their ground state (23 atoms, 24 k-points, 884 bands, 100 eV screening cutoff): 1.8 min on 60 vCPUs (AMD EPYC).", "Our DFT code, G₀W₀@r²SCAN quasiparticle energies with their ground state (23 atoms, 4 k-points, 884 bands, 100 eV screening cutoff): 32 s on 4 vCPUs (AMD EPYC).", "Our DFT code, G₀W₀@r²SCAN quasiparticle energies with their ground state, 2 runs (23 atoms, 4 k-points): 27 s (971 bands, 105 eV screening cutoff) and 78 s (1,782 bands, 165 eV screening cutoff) on 16 vCPUs (Intel Xeon).", "Our DFT code, G₀W₀@r²SCAN quasiparticle energies with their ground state (23 atoms, 4 k-points, 3,394 bands, 260 eV screening cutoff): 59 s on 60 vCPUs (AMD EPYC).", "Our DFT code, r²SCAN single point with band energies, 2 runs (23 atoms, 30 k-points): 16 s (bands at 8 k-points) and 16 s (bands at 3 k-points) on 4 vCPUs (AMD EPYC).", "Our DFT code, r²SCAN+SOC single point with band energies (23 atoms, 30 k-points, with a search for the band edges over many further k-points): 83 s on 16 vCPUs (Intel Xeon)."]}}